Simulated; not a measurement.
{"formula": "AcZnI", "space_group": "P-3m1", "property": "relaxed structure and formation energy", "method": {"name": "r²SCAN+rVV10", "program": "dft", "known_error": "On layered crystals in our tests, it missed measured formation enthalpies by 0.08 eV per atom and volumes by 1.9% on average."}, "notes": ["A learned potential took the relaxation's first steps, and DFT finished it. No distortion of lower symmetry was looked for, except any that an order of spins or orbitals brings, so the crystal may be unstable against one.", "The values with spin–orbit coupling rest on a further run, with no atom moved and the spins started along c. All the others leave it out.", "The hull is built from a list of measured and predicted phases of these elements, in the same method. Most of those were relaxed by a learned potential and then loosely by DFT, which in a few left the potential's cell as it was.", "The formation energy is relative to hcp Zn, fcc Ac and solid I₂.", "Actinium has no stable isotope, so this crystal is radioactive.", "Without a U, r²SCAN+rVV10 can turn an insulating oxide or halide with moments into a metal."], "caution": "Some of these results are doubtful; see the notes after them.", "structure": {"cell": {"a": 4.527, "c": 11.835}, "sites": [["Zn", "2d", "1/3", "2/3", 0.0034], ["Ac", "2c", 0, 0, 0.172], ["I", "2d", "1/3", "2/3", 0.6405]], "relaxed_in": "r²SCAN+rVV10", "before_relaxation": {"source": "a calculated one from the Alexandria database", "space_group": "C2/m", "cell": {"a": 7.892, "b": 4.557, "c": 12.593, "beta": 90.8}, "sites": [["Zn", "4i", 0.1666, 0, 0.498], ["Ac", "4i", 0.4962, 0, 0.3353], ["I", "4i", 0.1744, 0, 0.8412]]}}, "values": {"formation_energy_eV_per_atom": -1.019, "energy_above_hull_meV_per_atom": 2, "cohesive_energy_eV_per_atom": 3.34, "band_gap_eV": 0.0, "states_at_fermi_level_per_eV_per_atom": 0.12, "unenhanced_sommerfeld_coefficient_mJ_per_K2_per_mol_of_atoms": 0.27, "density_g_per_cm3": 6.63, "volume_Å3_per_atom": 35.01, "magnetic_order": "antiferromagnetic", "kind_of_order_is_decided_in_this_method": true, "net_moment_μB_per_formula_unit": 0.0, "formation_energy_with_spin_orbit_eV_per_atom": -1.011, "band_gap_with_spin_orbit_eV": 0.0, "states_at_fermi_level_with_spin_orbit_per_eV_per_atom": 0.18, "dimensions_of_bonding": 2, "is_polar": false, "nearest_neighbours_Å": {"Zn–Zn": 2.61, "Zn–Ac": 3.29, "Ac–I": 3.43}, "neighbours": {"Zn": "3 Zn at 2.61 Å and 6 Ac (3 at 3.29 and 3 at 3.34 Å)", "Ac": "6 Zn (3 at 3.29 and 3 at 3.34 Å), 3 I at 3.43 Å and 1 Ac at 4.07 Å", "I": "3 Ac at 3.43 Å [IAc₃ trigonal pyramid]"}, "lowest_mixture_of_other_formulas": [{"formula": "Ac2Zn2I", "space_group": "R-3m", "share_of_atoms": 0.595, "formation_energy_eV_per_atom": -0.766, "structure_is_from": "Alexandria"}, {"formula": "AcI3", "space_group": "P6_3/m", "share_of_atoms": 0.286, "formation_energy_eV_per_atom": -1.845, "structure_is_by_analogy": true}, {"formula": "AcZn4", "space_group": "Cmcm", "share_of_atoms": 0.119, "formation_energy_eV_per_atom": -0.325, "structure_is_by_analogy": true}], "energy_above_that_mixture_meV_per_atom": 2}, "notes_on_the_results": {"notes": ["The states at the Fermi level are averaged over about 0.1 eV. Its bands overlap so little that this average may be what gives it most of them, so they and the Sommerfeld coefficient are only rough.", "The crystal's relaxation began in space group C2/m with 6 atoms in the primitive cell, and ended within 0.03 Å of the higher symmetry of space group P-3m1.", "Through its 3 I, Ac shares corners with 6 Ac (Ac–I–Ac 83°). That count leaves out Zn.", "The strongest bonds, judged by their lengths, form layers, and the shortest contact between those is I–I at 4.23 Å.", "No other structure of this formula was found to lie lower.", "Only some starts reach its moments, and DFT often gives such a metal moments that the real one lacks, so this one's may not be real.", "Any gap is under 0.05 eV, as the valence and conduction bands touch or nearly do. They are at most 0.02 eV apart.", "With spin–orbit coupling it has no gap, as the valence and conduction bands overlap by at least 0.04 eV."]}, "run_times": {"relaxation_and_ground_state": ["The learned potential PET-MAD, first guess at the structure, which DFT may not use (6 atoms): 12 s on 4 vCPUs (AMD EPYC).", "r²SCAN+rVV10 single point, 4 runs (6 atoms): from 28 s (192 k-points, light settings) to 85 s (42 k-points, spin-polarised) on 4 vCPUs (Intel Xeon), summing to 3.4 min.", "r²SCAN+rVV10 single point, 8 runs (spin-polarised, light settings): from 21 s (6 atoms, 192 k-points) to 2.2 min (12 atoms, 96 k-points) on 16 vCPUs (Intel Xeon), summing to 8.1 min.", "r²SCAN+rVV10 relaxation, 5 runs: from 2.2 min (12 atoms, 242 k-points, spin-polarised, 2 steps) to 7.2 min (6 atoms, 192 k-points, spin-polarised, 12 steps) on 16 vCPUs (Intel Xeon), summing to 22 min.", "r²SCAN+rVV10 single point with band energies, 2 runs (12 atoms, 242 k-points, spin-polarised): 2.4 min (bands at 17 k-points) and 3.0 min (bands at 139 k-points) on 16 vCPUs (Intel Xeon).", "r²SCAN+rVV10 single point with density of states (12 atoms, 48 k-points, 384-point k-mesh for the density of states, spin-polarised): 71 s on 16 vCPUs (Intel Xeon).", "r²SCAN+rVV10+SOC single point with density of states (12 atoms, 48 k-points, 384-point k-mesh for the density of states): 22 min on 16 vCPUs (Intel Xeon).", "r²SCAN+rVV10+SOC single point with band energies (12 atoms, 48 k-points, bands at 11 k-points): 7.5 min on 16 vCPUs (Intel Xeon).", "Together these used 18 vCPU-hours."]}}